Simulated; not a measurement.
{"formula": "LaRh3BP", "space_group": "Cmcm", "property": "band gap", "method": {"name": "HSE06, without phonons or spin–orbit coupling", "program": "dft", "known_error": "In our tests HSE06 closed several narrow gaps, of up to 0.3 eV, and an optical one of 0.75 eV. A zero can also be false where the real crystal has a lower symmetry."}, "values": {"band_gap_eV": 0.0}, "structure": {"cell": {"a": 5.68, "b": 12.035, "c": 5.729}, "sites": [["La", "4c", 0, 0.241, 0.25], ["Rh", "4c", 0, 0.7025, 0.25], ["Rh", "8e", 0.2476, 0, 0], ["B", "4c", 0, 0.5309, 0.25], ["P", "4c", 0, 0.8915, 0.25]], "relaxed_in": "r²SCAN", "starting_structure": "a calculated one from the Alexandria database"}, "ground_state": {"method": "r²SCAN", "program": "dft", "energy_above_hull_meV_per_atom": 79, "band_gap_eV": 0.0, "magnetic_order": "none"}, "run_times": {"this_property": ["HSE06 single point with band energies (12 atoms, 90 k-points, bands at 11 k-points): 35 s on 16 vCPUs (AMD EPYC)."]}}